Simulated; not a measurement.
{"formula": "ZnO", "space_group": "F-43m", "property": "relaxed structure and formation energy", "method": {"name": "r²SCAN", "program": "dft", "known_error": "On oxides and halides in our tests, it missed measured formation enthalpies by 0.07 eV per atom and volumes by 1% on average. Its competing phases and elements may have used one too. Put on one zero, their energies agreed within 0.13 meV per atom in nine of ten, but about one magnetic run in fifty ended in another state."}, "notes": ["A learned potential took the relaxation's first steps, and DFT finished it. No distortion of lower symmetry was looked for, except any that an order of spins or orbitals brings, so the crystal may be unstable against one.", "The hull is built from a list of measured and predicted phases of these elements, in the same method. Most of those were relaxed by a learned potential and then loosely by DFT, which in a few left the potential's cell as it was.", "The formation energy is relative to hcp Zn and O₂ molecules.", "A real form can lie above another if it is made at high pressure or temperature. DFT can also misrank two forms, as r²SCAN puts rutile above anatase, and hcp Co above bcc.", "The gap of an oxide of Zn, Cd, In or tetravalent Sn in r²SCAN is often half the real one."], "values": {"formation_energy_eV_per_atom": -1.627, "energy_above_hull_meV_per_atom": 9, "cohesive_energy_eV_per_atom": 3.78, "band_gap_eV": 1.13, "gap_is_direct": true, "least_direct_gap_eV": 1.13, "density_g_per_cm3": 5.73, "volume_Å3_per_atom": 11.79, "magnetic_order": "none", "dimensions_of_bonding": 3, "is_polar": false, "nearest_neighbours_Å": {"Zn–O": 1.97}, "neighbours": {"Zn": "4 O at 1.97 Å [ZnO₄ tetrahedron]", "O": "4 Zn at 1.97 Å"}, "shortest_distances_of_other_pairs_Å": {"Zn–Zn": 3.22}, "lowest_mixture_of_other_formulas": [{"formula": "ZnO2", "space_group": "Pa-3", "share_of_atoms": 0.75, "formation_energy_eV_per_atom": -0.887, "structure_is_from": "the Materials Project"}, {"formula": "Zn", "share_of_atoms": 0.25}], "energy_above_that_mixture_meV_per_atom": -962}, "measured": ["Measured: band gap 3.27 eV (zinc blende).", "Measured on ZnO (P63mc): cohesive energy 3.78 eV per atom (heats of formation).", "Measured on ZnO (wurtzite, P63mc): cohesive energy 3.76 eV per atom.", "Measured on ZnO (P63mc): cohesive energy 173.8 kcal/mol.", "Measured on ZnO (P63mc): density 5.606 g/cm³ (bulk).", "Measured on ZnO (zincite, P63mc): density 5.675 g/cm³ (at STP).", "Measured on ZnO (zincite, P63mc): density 5.6 g/cm³.", "Measured on ZnO (wurtzite, P63mc): formation enthalpy -83.17 kcal/mol, or -1.803 eV/atom.", "Measured on ZnO (hexagonal, P63mc): formation enthalpy -348 kJ/mol, or -1.8 eV/atom (293 K).", "Measured on ZnO (wurtzite, P63mc): formation enthalpy -350.5 kJ/mol (298.15 K).", "Measured on ZnO (P63mc): volume 11.90 Å³/atom (293 K, diffraction).", "Measured on ZnO (P63mc): volume 11.90 Å³/atom (298 K, diffraction)."], "structure": {"cell": {"a": 4.553}, "sites": [["Zn", "4a", 0, 0, 0], ["O", "4c", 0.25, 0.25, 0.25]], "relaxed_in": "r²SCAN", "before_relaxation": {"source": "a calculated one from the Materials Project", "space_group": "F-43m", "cell": {"a": 4.559}, "sites": [["Zn", "4a", 0, 0, 0], ["O", "4c", 0.25, 0.25, 0.25]]}}, "notes_on_the_results": {"notes": ["Through its 4 O, Zn shares corners with 12 Zn (Zn–O–Zn 109°).", "The crystal lies 9 meV per atom above another structure of this formula, a measured one (COD 2300450) in space group P6_3mc. That structure has a formation energy of −1.636 eV per atom and 11.8 Å³ per atom, and is listed with 4 atoms in its primitive cell. On its own mesh of k-points, that structure's gap is 1.2 eV in r²SCAN.", "The relaxed crystal is itself among the listed phases, one from the Materials Project, and the Materials Project or the COD lists a sample in its space group.", "No moments survive from a start with parallel spins.", "The band gap is direct, at Γ."]}, "run_times": {"relaxation_and_ground_state": ["r²SCAN single point, 2 runs (2 atoms): 5 s (12×12×12 k-mesh) and 6 s (7×7×7 k-mesh, spin-polarised) on 4 vCPUs (AMD EPYC).", "r²SCAN relaxation (2 atoms, 7×7×7 k-mesh, 4 steps): 5 s on 4 vCPUs (AMD EPYC).", "r²SCAN single point with band energies, 2 runs (2 atoms, 7×7×7 k-mesh): 4 s (bands at 2 k-points) and 5 s (bands at 96 k-points) on 4 vCPUs (AMD EPYC).", "Together these used 1.7 vCPU-minutes."]}}